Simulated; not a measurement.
{"formula": "HgCdSe2", "space_group": "Cm", "property": "surface energy and band edges", "of": {"face": "(0 0 1)", "terminations": ["Hg, with Se at 0.46 Å and Cd at 1.82 Å beneath it as cut", "Se, with Hg at 0.46 Å, Se at 1.86 Å and Cd at 2.30 Å beneath it as cut"]}, "method": {"name": "r²SCAN+rVV10 on a slab", "program": "dft"}, "notes": ["The cut breaks 9.6 Hg–Se (2.66 Å) bonds per nm², for the two new faces together.", "The slab's two sides differ, so its energy and stress are their means, and any pair of numbers is in the order of the terminations.", "The slab is bare and stoichiometric. A learned potential (PET-OMat) chose its cut.", "The values leave out spin–orbit coupling.", "The remaining notes are on the crystal's structure and ground state.", "With spin–orbit coupling a gap in r²SCAN+rVV10 is usually too narrow, so it needn't be nearer the real one than the gap without."], "caution": "Some of these results are doubtful; see the notes after them.", "values": {"mean_surface_energy_J_per_m2": null, "ionisation_energy_eV": null, "electron_affinity_eV": null}, "structure": {"cell": {"a": 14.368, "b": 4.334, "c": 7.486, "beta": 100.07}, "sites": [["Hg", "2a", 0, 0, 0], ["Hg", "2a", 0.2498, 0, 0.747], ["Cd", "2a", 0.5001, 0, 0.4979], ["Cd", "2a", 0.7504, 0, 0.2469], ["Se", "2a", 0.1885, 0, 0.0624], ["Se", "2a", 0.4379, 0, 0.8098], ["Se", "2a", 0.6865, 0, 0.5573], ["Se", "2a", 0.9371, 0, 0.3139]], "relaxed_in": "r²SCAN+rVV10", "starting_structure": "a calculated one from the Alexandria database", "slab": {"atoms": 24, "thickness_A": 22.1, "surface_cell": {"a": 4.33, "b": 7.5, "gamma": 73.2}}}, "ground_state": {"method": "r²SCAN+rVV10", "program": "dft", "energy_above_hull_meV_per_atom": 17, "magnetic_order": "none"}, "notes_on_the_results": {"notes": ["As cut, the slab seems to have an electric field inside, from a polar cut or from charge that passes between its sides, and it wasn't relaxed. Another termination of this face needn't have one. Such a field tilts a slab's levels, and makes its energy depend on its thickness. So its figures are unreliable, and none is given as a value.", "The remaining notes are on the crystal's structure and ground state.", "In r²SCAN+rVV10, a gap as narrow as this crystal's is often half the real one, or less."], "on_the_method": {"known_error": "None applies, since it gives no value."}}, "run_times": {"this_property": ["The learned potential PET-OMat, first guess at the structure, which DFT may not use (8 atoms): 9 s on 4 vCPUs (AMD EPYC).", "The learned potential PET-OMat, screening and relaxations of candidate slabs, 5 runs (at most 128 atoms): from 26 s (1 face) to 5.5 min (16 faces) on 16 vCPUs, summing to 8.1 min.", "r²SCAN+rVV10 relaxation in a fixed cell, 8 runs (6 k-points, cell with vacuum): from 43 s (40 atoms, 4 steps) to 2.7 min (64 atoms, 7 steps) on 16 vCPUs (AMD EPYC), summing to 13 min.", "r²SCAN+rVV10 single point, 31 runs: from 11 s (8 atoms, 128 k-points) to 4.8 min (48 atoms, 56 k-points, cell with vacuum) on 16 vCPUs (AMD EPYC), summing to 39 min.", "r²SCAN+rVV10 single point, 3 runs (8 atoms): from 29 s (126 k-points) to 38 s (128 k-points) on 4 vCPUs (AMD EPYC), summing to 98 s.", "r²SCAN+rVV10 single point with band energies, 4 runs (64 atoms, cell with vacuum): from 3.2 min (8 k-points, bands at 17 k-points) to 4.0 min (14 k-points, bands at 15 k-points) on 16 vCPUs (AMD EPYC), summing to 14 min.", "r²SCAN+rVV10 single point with band energies, 2 runs (8 atoms, bands at 1 k-point): 14 s (72 k-points) and 14 s (80 k-points) on 4 vCPUs (AMD EPYC).", "HSE06 single point, 5 runs: from 26 s (8 atoms, 72 k-points) to 6.2 min (40 atoms, 6 k-points, cell with vacuum) on 16 vCPUs (AMD EPYC), summing to 18 min.", "HSE06 single point with band energies (8 atoms, 72 k-points, bands at 5 k-points): 56 s on 16 vCPUs (AMD EPYC).", "Together these used 25 vCPU-hours.", "These runs were for 8 cuts of its faces together."]}}